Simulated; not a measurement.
{"formula": "C20H36BrCuN4", "space_group": "I-4m2", "property": "relaxed structure and formation energy", "method": {"name": "r²SCAN+rVV10", "program": "dft", "known_error": "On molecular and organic crystals with hydrogen in our tests, none with a Hubbard U, it put 14 formation energies 0.1 eV per atom below their measured enthalpies, and made volumes 5% too small, on average. Its competing phases and elements may have used any of our builds. Put on one zero, their energies agreed within 0.13 meV per atom in nine of ten, but about one magnetic run in fifty ended in another state."}, "notes": ["The hull is built from a list of measured and predicted phases of these elements, in the same method. Most of those were relaxed by a learned potential and then loosely by DFT, which in a few left the potential's cell as it was.", "In our tests the cohesive energies of 22 transition metals missed by 0.4 eV per atom on average, and a compound carries its elements' errors in proportion.", "The formation energy leaves out zero-point energy, which matters with so much hydrogen.", "The cohesive energy is relative to free atoms, and not to free molecules.", "An organic compound can lie far above the hull and still keep, since its bonds change only over high barriers.", "The groups are judged by their atoms' distances, and leave out bonds to metals.", "A label such as H1 counts that element's sites, in the structure's order.", "The formation energy is relative to N₂ molecules, H₂ molecules, fcc Cu, graphite and solid Br₂.", "Our list of phases has no other structure of this formula, so none was compared.", "r²SCAN+rVV10 puts Cu's and Ag's filled d levels too high, so such a compound's gap is typically 0.6 to 1.1 eV too narrow, and can close."], "values": {"formation_energy_eV_per_atom": -0.091, "energy_above_hull_meV_per_atom": 157, "cohesive_energy_eV_per_atom": 4.33, "band_gap_eV": 3.77, "gap_is_direct": false, "least_direct_gap_eV": 3.82, "density_g_per_cm3": 1.26, "volume_Å3_per_atom": 10.13, "magnetic_order": "none", "covalent_groups_of_non_metals_per_formula_unit": {"C5H9N": 4}, "dimensions_of_bonding": 0, "is_polar": false, "nearest_neighbours_Å": {"H–C": 1.09, "N–C": 1.16, "Cu–C": 1.91, "H–Br": 2.82}, "neighbours": {"N": "2 C at 1.16 and 1.44 Å (177° apart)", "H1, H2, H3, H4 and H5": "1 C at 1.09 Å", "Cu": "4 C at 1.91 Å [CuC₄ tetrahedron]", "C1": "1 N at 1.16 Å and 1 Cu at 1.91 Å (N–C–Cu 177°)", "C2": "1 N at 1.44 Å and 3 C at 1.53 Å", "C3 and C4": "3 H at 1.09 Å and 1 C at 1.53 Å", "Br": "4 H at 2.82 Å"}, "lowest_mixture_of_other_formulas": [{"formula": "CH4", "space_group": "I-43m", "share_of_atoms": 0.464, "formation_energy_eV_per_atom": -0.258, "structure_is_from": "the Materials Project"}, {"formula": "C", "share_of_atoms": 0.23}, {"formula": "NH3", "space_group": "P2_13", "share_of_atoms": 0.194, "formation_energy_eV_per_atom": -0.365, "structure_is_from": "the Materials Project"}, {"formula": "NH4Br", "space_group": "P-43m", "share_of_atoms": 0.097, "formation_energy_eV_per_atom": -0.6, "structure_is_from": "the Materials Project"}, {"formula": "Cu", "share_of_atoms": 0.016}], "energy_above_that_mixture_meV_per_atom": 157}, "structure": {"cell": {"a": 15.107, "c": 5.504}, "sites": [["N", "8i", 0.1694, 0, 0.3079], ["H", "8i", 0.3902, 0, 0.336], ["H", "16j", 0.0585, 0.3224, 0.8727], ["H", "16j", 0.0847, 0.2041, 0.2771], ["H", "16j", 0.081, 0.3214, 0.3126], ["H", "16j", 0.1425, 0.2556, 0.5208], ["Cu", "2a", 0, 0, 0], ["C", "8i", 0.1042, 0, 0.1963], ["C", "8i", 0.2532, 0, 0.4337], ["C", "8i", 0.3265, 0, 0.2427], ["C", "16j", 0.083, 0.2582, 0.4085], ["Br", "2c", 0, 0.5, 0.25]], "relaxed_in": "r²SCAN+rVV10", "before_relaxation": {"source": "a measured one from the Crystallography Open Database", "space_group": "I-4m2", "cell": {"a": 15.289, "c": 5.61}, "sites": [["N", "8i", 0.1689, 0, 0.3048], ["H", "8i", 0.3824, 0, 0.319], ["H", "16j", 0.051, 0.3182, 0.849], ["H", "16j", 0.082, 0.2091, 0.2974], ["H", "16j", 0.0831, 0.3133, 0.3268], ["H", "16j", 0.1341, 0.2529, 0.5141], ["Cu", "2a", 0, 0, 0], ["C", "8i", 0.1052, 0, 0.1965], ["C", "8i", 0.2524, 0, 0.4335], ["C", "8i", 0.3251, 0, 0.249], ["C", "16j", 0.0821, 0.2574, 0.4124], ["Br", "2c", 0, 0.5, 0.25]]}}, "measured": ["Measured at 100 K: a = 15.289 Å and c = 5.610 Å (Bowmaker et al., Dalton Transactions, 2008; COD 7003121). The relaxed volume is 4.2% smaller. In the measured cell, the relaxed fractional coordinates put every atom but H within 0.05 Å of its measured place, and every H within 0.19 Å. A measured place of H is often rough, above all where it was found with X-rays, which hardly see H and put it too near the atom that it is bonded to."], "notes_on_the_results": {"notes": ["DFT reaches this structure both by itself and after a learned potential has taken the relaxation's first steps. No distortion of lower symmetry was looked for, except any that an order of spins or orbitals brings, so the crystal may be unstable against one.", "The strongest bonds, judged by their lengths, form separate CuC₂₀N₄H₃₆ groups and single Br atoms, and the shortest contact between those is H–H at 2.20 Å. That joins two of one kind of part, and not parts of different kinds. Between atoms other than H it is C–C at 3.71 Å.", "No moments survive from a start with parallel spins.", "The band gap is indirect, from a point near k = (0, 0, 0.52) to the zone-boundary point k = (0.5, 0.5, 0). The least direct gap lies at the zone-boundary point k = (0.5, 0.5, 0). Here k is in the reciprocal axes of the conventional cell."]}, "run_times": {"relaxation_and_ground_state": ["The learned potential PET-MAD, first guess at the structure, which DFT may not use (62 atoms): 34 s on 4 vCPUs (AMD EPYC).", "r²SCAN+rVV10 single point, 2 runs (62 atoms, 24 k-points, spin-polarised): 15 to 17 s each on 16 vCPUs (AMD EPYC).", "r²SCAN+rVV10 relaxation, 4 runs (62 atoms): from 19 s (12 k-points, 6 steps) to 34 s (24 k-points, 9 steps) on 16 vCPUs (AMD EPYC), summing to 1.7 min.", "r²SCAN+rVV10 single point with band energies, 3 runs (62 atoms, 24 k-points): from 10 s (bands at 13 k-points) to 26 s (bands at 36 k-points) on 16 vCPUs (AMD EPYC), summing to 54 s.", "Together these used 53 vCPU-minutes."]}}